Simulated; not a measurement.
{"formula": "MgIn2O4", "space_group": "Imma", "property": "relaxed structure and formation energy", "method": {"name": "r²SCAN", "program": "dft", "known_error": "On oxides and halides in our tests, it missed measured formation enthalpies by 0.07 eV per atom and volumes by 1% on average. Its competing phases and elements may have used any of our builds. Put on one zero, their energies agreed within 0.13 meV per atom in nine of ten, but about one magnetic run in fifty ended in another state."}, "notes": ["A learned potential took the relaxation's first steps, and DFT finished it. No distortion of lower symmetry was looked for, except any that an order of spins or orbitals brings, so the crystal may be unstable against one.", "The hull is built from a list of measured and predicted phases of these elements, in the same method. Most of those were relaxed by a learned potential and then loosely by DFT, which in a few left the potential's cell as it was.", "A label such as In1 counts that element's sites, in the structure's order.", "The formation energy is relative to hcp Mg, tetragonal In and O₂ molecules.", "The relaxed crystal is itself among the listed phases, one from the Materials Project.", "The gap of an oxide of Zn, Cd, In or tetravalent Sn in r²SCAN is often half the real one."], "structure": {"cell": {"a": 6.241, "b": 6.357, "c": 8.847}, "sites": [["Mg", "4c", 0.25, 0.25, 0.25], ["In", "4a", 0, 0, 0], ["In", "4e", 0, 0.25, 0.6308], ["O", "8h", 0, 0.0241, 0.2428], ["O", "8i", 0.2358, 0.25, 0.0119]], "relaxed_in": "r²SCAN", "before_relaxation": {"source": "a calculated one from the Materials Project", "space_group": "Imma", "cell": {"a": 6.328, "b": 6.438, "c": 8.964}, "sites": [["Mg", "4c", 0.25, 0.25, 0.25], ["In", "4a", 0, 0, 0], ["In", "4e", 0, 0.25, 0.6307], ["O", "8h", 0, 0.0243, 0.2429], ["O", "8i", 0.2362, 0.25, 0.0127]]}}, "values": {"formation_energy_eV_per_atom": -2.139, "energy_above_hull_meV_per_atom": 33, "cohesive_energy_eV_per_atom": 4.69, "band_gap_eV": 2.01, "gap_is_direct": true, "least_direct_gap_eV": 2.01, "density_g_per_cm3": 6.02, "volume_Å3_per_atom": 12.53, "magnetic_order": "none", "dimensions_of_bonding": 3, "is_polar": false, "nearest_neighbours_Å": {"In–O": 2.07, "Mg–O": 2.11}, "neighbours": {"Mg": "6 O (2 at 2.11 and 4 at 2.12 Å) [MgO₆ octahedron, angles 85 to 95°]", "In1": "6 O (2 at 2.15 and 4 at 2.17 Å) [InO₆ octahedron, angles 84 to 96°]", "In2": "4 O (2 at 2.07 and 2 at 2.08 Å) [InO₄ tetrahedron, angles 105 to 115°]", "O1": "2 In at 2.07 and 2.15 Å and 2 Mg at 2.12 Å", "O2": "3 In (1 at 2.08 and 2 at 2.17 Å) and 1 Mg at 2.11 Å"}, "shortest_distances_of_other_pairs_Å": {"Mg–Mg": 3.12, "Mg–In": 3.14, "In–In": 3.18}, "lowest_mixture_of_other_formulas": [{"formula": "In2O3", "space_group": "Ia-3", "share_of_atoms": 0.714, "formation_energy_eV_per_atom": -1.851, "structure_is_from": "the Materials Project"}, {"formula": "MgO", "space_group": "Fm-3m", "share_of_atoms": 0.286, "formation_energy_eV_per_atom": -2.973, "structure_is_from": "the Materials Project"}], "energy_above_that_mixture_meV_per_atom": 33}, "notes_on_the_results": {"notes": ["Through its 6 O, Mg shares edges with 2 Mg and 4 In, and corners with 6 In. Through its 6 O, In1 shares edges with 4 Mg and 2 In, and corners with 6 In (In–O–In 119 to 121°). Through its 4 O, In2 shares corners with 6 Mg and 6 In (In–O–In 119 to 121°).", "Another structure of this formula, one from the Materials Project in space group Cm, lies 2 meV per atom above the crystal, which counts as a tie, and has nearly the same volume.", "No moments survive from a start with parallel spins.", "The band gap is direct, at Γ."]}, "run_times": {"relaxation_and_ground_state": ["The learned potential PET-MAD, first guess at the structure, which DFT may not use (14 atoms): 11 s on 4 vCPUs (Intel Xeon).", "r²SCAN single point, 2 runs (14 atoms): 10 s (4×4×4 k-mesh, spin-polarised) and 20 s (6×6×6 k-mesh) on 4 vCPUs.", "r²SCAN relaxation (14 atoms, 4×4×4 k-mesh, 4 steps): 9 s on 16 vCPUs (AMD EPYC).", "r²SCAN single point with band energies, 2 runs (14 atoms, 4×4×4 k-mesh): 5 s (bands at 4 k-points) and 12 s (bands at 76 k-points) on 4 vCPUs.", "Together these used 6.3 vCPU-minutes."]}}